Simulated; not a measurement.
{"formula": "Y4RhGa12", "space_group": "Im-3m", "property": "optical response and colour of a metal", "method": {"name": "r²SCAN", "program": "dft", "known_error": "In our tests on 21 metals, its reflectance near 633 nm missed the measured one by 4 percentage points in the median, but by 19 to 28 in copper, TiN and AuAl₂, and in an earlier test by 38 in VN."}, "notes": ["The spectrum is that of independent particles, without local fields or spin–orbit coupling. The free electrons' damping isn't calculated, but taken as 0.1 eV. The transitions between bands are smeared by 0.1 eV, and their lifetimes, which would smooth peaks and dips, are left out.", "A reflectance is a flat surface's at normal incidence, and the colour is that of its mirror reflection in daylight. They and ε are means over polarisations. The film is free-standing and has that mean ε, and the sunlight is AM1.5G. The sphere is far smaller than the wavelength, and a value for a range is a mean over photon energy. The dip is the lowest clear local minimum from 390 to 750 nm, and its place is only rough.", "The lowest plasmon is taken as the first energy at which ε₁ rises through zero with an ε₂ under 2, or under 5 if that zero is sharp. The strongest peak of energy loss can lie far higher. Over 8 eV ε₁ often grazes zero, so the plasmon can be many eV wide, and another zero could have counted. Its energy hasn't been tested against measurement."], "structure": {"cell": {"a": 8.561}, "sites": [["Y", "8c", 0.25, 0.25, 0.25], ["Rh", "2a", 0, 0, 0], ["Ga", "12d", 0.25, 0, 0.5], ["Ga", "12e", 0.2925, 0, 0]], "relaxed_in": "r²SCAN", "starting_structure": "a calculated one from the Alexandria database"}, "values": {"unscreened_plasma_energy_of_free_electrons_eV": 4.06, "lowest_plasmon_eV": 14.46, "interband_onset_eV": null, "reflectance_percent": {"450 nm": 60, "550 nm": 56, "633 nm": 60, "650 nm": 61}, "permittivity_at_633_nm": {"ε1": -4.7, "ε2": 24}, "dip_in_reflectance": {"wavelength_nm": 540, "reflectance_percent": 56}, "interband_ε2": {"0.5 eV": 101, "0.75 eV": 70, "1 eV": 36, "1.25 eV": 42, "1.5 eV": 37, "2 eV": 23, "3 eV": 18, "5 eV": 8.4}, "plasmonic_quality_−ε1/ε2_at_633_nm": 0.2, "colour_CIELAB": {"L*": 80, "a*": 3, "b*": -2, "C*": 3}, "sunlight_absorbed_by_an_opaque_piece_percent": 36, "daylight_through_a_10_nm_film_percent": 19, "absorption_of_a_small_sphere_in_water_um2_per_um3": {"400 to 700 nm": 12, "700 to 1350 nm": 4.0}, "mean_interband_ε2_from_800_to_2500_nm": 54}, "ground_state": {"method": "r²SCAN", "program": "dft", "energy_above_hull_meV_per_atom": 14, "magnetic_order": "none"}, "notes_on_the_results": {"notes": ["The mean ε₁ first rises through zero at 1.16 eV, but with an ε₂ of 39 that is too damped to count as a plasmon. The lowest zero that is sharp, or has little loss, is the plasmon at 14.46 eV.", "The mean ε₂ of the transitions between bands is already over 1 at 0.3 eV, the lowest energy that is looked at, so no onset is given. A clear window, in which it stays under 1 just above the plasmon, is looked for only where the plasmon lies under 5 eV.", "The absorption of a small sphere of it in water has no strong, clear peak between 0.5 and 5 eV, but rises to 62 μm² per μm³ by 5 eV. The sphere's plasmon needs ε₁ near −3.5 and a small ε₂."]}, "run_times": {"this_property": ["r²SCAN single point with independent-particle optics (17 atoms, 6×6×6 k-mesh, 226 bands, k·p interpolation between the k-points): 97 s on 4 vCPUs (AMD EPYC)."]}}